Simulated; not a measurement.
{"formula": "Cu2(SO4)3", "space_group": "C2/c", "property": "effective masses", "method": {"name": "r²SCAN without spin–orbit coupling or phonons, as the bare bands' conductivity masses, averaged over each edge's carriers at 300 K", "program": "The DFT code and BoltzTraP2 26.3.1"}, "notes": ["A carrier's mass is the harmonic mean over directions.", "The distance to the next band is the least at one k-point, among the states within 0.1 eV of the edge.", "A density-of-states mass gives the effective density of states at 300 K, and can lie under the conductivity mass where a band isn't parabolic.", "Values are capped at 50 mₑ. A heavier mass is only rough, and the interpolation's noise can make it far too light.", "Coordinates of k are in the reciprocal axes of the conventional cell.", "The remaining notes are on the crystal's structure and ground state.", "In our tests on oxides and fluorides of Cu or Ag that is beyond divalent, the gap in r²SCAN was typically 45 to 65% narrower than HSE06's, which may itself be too wide."], "caution": "Some of these results are doubtful; see the notes after them.", "values": {"electron_mass_mₑ": 3.0, "electron_masses_by_direction_mₑ": {"at 9° from the normal to the bc plane": 1.1, "along b": 9.0, "at 9° from c": "over 50"}, "electron_density_of_states_mass_mₑ": 6.5, "effective_density_of_conduction_states_at_300_K_per_cm3": 4.2e+20, "conduction_bottom_at": "zone-boundary point k = (1, 0, 0)", "distance_to_the_next_conduction_band_eV": 0.0, "hole_mass_mₑ": 42, "hole_masses_by_direction_mₑ": {"along b": 23, "at 2° from c": 42, "at 2° from the normal to the bc plane": "over 50"}, "hole_density_of_states_mass_mₑ": 30, "effective_density_of_valence_states_at_300_K_per_cm3": 4.2e+21, "valence_top_at": "zone-boundary point k = (0.5, 0.5, −0.5)", "distance_to_the_next_valence_band_eV": 0.0}, "structure": {"cell": {"a": 13.57, "b": 8.125, "c": 9.406, "beta": 124.6}, "sites": [["Cu", "8f", 0.1168, 0.2457, 0.043], ["S", "4e", 0, 0.4857, 0.25], ["S", "8f", 0.1421, 0.1046, 0.6568], ["O", "8f", 0.0193, 0.1308, 0.6201], ["O", "8f", 0.0588, 0.3932, 0.187], ["O", "8f", 0.0992, 0.4088, 0.891], ["O", "8f", 0.1543, 0.1567, 0.5235], ["O", "8f", 0.1677, 0.0755, 0.2037], ["O", "8f", 0.2213, 0.1873, 0.8283]], "relaxed_in": "r²SCAN", "starting_structure": "a calculated one from the Alexandria database"}, "ground_state": {"method": "r²SCAN", "program": "dft", "energy_above_hull_meV_per_atom": 94, "magnetic_order": "none"}, "notes_on_the_results": {"notes": ["Electrons, whose edge lies at the zone-boundary point k = (1, 0, 0): 1.13 mₑ at 9° from the normal to the bc plane, 8.99 along b and 73 at 9° from c, with a harmonic mean of 2.98. Their density-of-states mass, with all bands and valleys, is 6.52 mₑ. At the edge's own wavevector, the next band lies 0.32 eV higher. Among the states within 0.1 eV of the edge, that vertical distance falls to zero.", "Holes, whose edge lies at the zone-boundary point k = (0.5, 0.5, −0.5): 22.6 mₑ along b, 42.3 at 2° from c and 270 at 2° from the normal to the bc plane, with a harmonic mean of 41.9. Their density-of-states mass, with all bands and valleys, is 30.4 mₑ. At the edge's own wavevector, the next band lies 0.01 eV lower. Among the states within 0.1 eV of the edge, that vertical distance falls to zero.", "HSE06 puts the valence top at zone-boundary point k = (0.5, 0.5, 0), so the holes' masses may differ from these.", "The gap of these bands, 0.67 eV, is well under HSE06's with spin–orbit coupling, 1.49, but HSE06 can overstate the gaps of such compounds, so either may be the nearer.", "The remaining notes are on the crystal's structure and ground state.", "Another structure of this formula, one from the Materials Project in space group R-3, lies 56 meV per atom below the crystal."], "on_the_method": {"known_error": "We have no test on bands as narrow as its holes', whose masses depend strongly on the functional, and whose real carriers often hop as small polarons."}}, "run_times": {"this_property": ["r²SCAN single point with band energies, 6 runs (34 atoms, 60 k-points): from 22 s (bands at 1 k-point) to 2.2 min (bands at 320 k-points) on 16 vCPUs (Intel Xeon), summing to 7.9 min.", "BoltzTraP2, band interpolation and Boltzmann transport (34 atoms, 18 bands, 553 irreducible k-points): 9 s on 4 vCPUs (AMD EPYC).", "Together these used 2.1 vCPU-hours."]}}